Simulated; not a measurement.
{"formula": "MnSc2TiO6", "space_group": "R3", "property": "piezoelectric response", "method": {"name": "r²SCAN+U (U = 1.7 eV on Mn and 1.4 eV on Ti), from the Berry phases and stresses of strained cells, the Born charges and the vibrations at Γ, at 0 K, with those charges from Berry phases, and with the electronic permittivity in HSE06, in its magnetic order", "program": "dft", "known_error": "In our tests of r²SCAN on three crystals like wurtzite, d₃₃ was 2 to 20% from the measured one, and a soft crystal's coefficients, or those whose electrons' and atoms' parts largely cancel, can be much further off; none of those tests was on a magnet."}, "notes": ["Perturbation theory here doesn't take r²SCAN with spin, so the electronic permittivity, on which k² and g rest in part, is HSE06's. In our tests HSE06's electronic permittivity was 5% below the measured one in MnO, and 7 to 25% below PBEsol+U's in four oxides.", "The coefficients are the independent ones of one domain, in Voigt's notation, with x along a and y in the plane of a and b. e is for a held strain, and d for a free crystal. Both change sign in the inverted crystal.", "The remaining notes are on the crystal's structure and ground state.", "In our tests on oxides of divalent Mn or Ni, the gap in r²SCAN with a U was mostly too narrow, by up to 1.8 eV.", "r²SCAN+U can choose the wrong magnetic order, or give one to a crystal that really has none."], "caution": "Some of these results are doubtful; see the notes after them.", "values": {"largest_longitudinal_e_C_per_m2": 1.27, "largest_longitudinal_d_pC_per_N": 6.0, "largest_shear_d_pC_per_N": 10.4, "size_of_hydrostatic_d_pC_per_N": 5.6, "largest_longitudinal_g_mV_m_per_N": 31.0, "largest_thickness_coupling_k2_percent": 3.2, "largest_shear_thickness_coupling_k2_percent": 3.5, "largest_clamped_film_e31f_C_per_m2": 0.67, "largest_harvesting_figure_GPa": 2.4, "e_C_per_m2": {"e11": -0.3, "e14": 0.2, "e15": -0.59, "e22": -0.14, "e31": -0.79, "e33": -1.22}, "d_pC_per_N": {"d11": -2.1, "d14": 3.8, "d15": -8.7, "d22": -1.8, "d31": -0.7, "d33": -4.2}, "elastic_constants_GPa": {"C11": 313, "C12": 157, "C13": 109, "C33": 252, "C44": 72.2, "C14": 14.2, "C15": 3.5}}, "structure": {"cell": {"a": 5.263, "c": 14.14}, "sites": [["Mn", "3a", 0, 0, 0], ["Sc", "3a", 0, 0, 0.2172], ["Sc", "3a", 0, 0, 0.7179], ["Ti", "3a", 0, 0, 0.5105], ["O", "9b", 0.0039, 0.3607, 0.7838], ["O", "9b", 0.0504, 0.6758, 0.2773]], "relaxed_in": "r²SCAN+U (U = 1.7 eV on Mn and 1.4 eV on Ti)", "starting_structure": "a calculated one from the Alexandria database"}, "ground_state": {"method": "r²SCAN+U", "program": "dft", "energy_above_hull_meV_per_atom": 30, "magnetic_order": "antiferromagnetic"}, "notes_on_the_results": {"notes": ["The longitudinal e is largest in size along (x, y, z) = (−0.21, 0.54, 0.81), at −1.27 C/m². Of that, −0.04 comes from the electrons with the atoms held, and −1.23 from the atoms' shifts, to which the vibration at 282 cm⁻¹ (52% Sc and 48% O, by kinetic energy) gives −0.96.", "A plate's most nearly longitudinal thickness vibration has a coupling k² of up to 3.2%, with the plate's normal along (x, y, z) = (−0.37, −0.37, 0.85). Along it, the static permittivity with the cell held is 21.1, and the stiffness against stretching is 253 GPa. A shear thickness vibration's k² is up to 3.5%, with the normal along (x, y, z) = (0.20, 0.98, −0.05). Its motion is along (x, y, z) = (−0.48, 0.18, 0.86), with an e of 0.67 C/m² in size and a stiffness at zero field of 67.5 GPa. The static permittivity along that normal is 20.7.", "In a film that its substrate holds in the plane, the transverse coefficient e₃₁,f, which is the charge on its faces for a stretch in the plane, is up to 0.67 C/m² in size, with the film's normal along (x, y, z) = (−0.70, −0.70, 0.15). With that normal, e₃₁,f is +0.67 C/m² for a stretch along (x, y, z) = (0.68, −0.58, 0.44), against +0.14 for one across that. Of the +0.67, +0.16 comes from the electrons with the atoms held, and +0.51 from the atoms' shifts, to which the vibration at 208 cm⁻¹ (59% Mn and 28% O, by kinetic energy) gives +0.58. The harvesting figure e₃₁,f²/ε is up to 2.4 GPa, with the normal along (x, y, z) = (−0.70, −0.70, 0.15), where the film's relative permittivity is 21.3.", "In size, the largest longitudinal d is 6.0 pC/N, along (x, y, z) = (−0.57, −0.57, 0.59). The largest voltage coefficient g of a plate with electrodes on its faces, which is d over the free crystal's permittivity, both along its normal, is 31.0 mV m/N, along (x, y, z) = (−0.57, −0.57, 0.59). The largest shear coefficient of any cut is 10.4 pC/N in size, with the field along (x, y, z) = (0.94, 0.32, 0.09), and the shear in a plane that contains the field. The hydrostatic coefficient, which is the polarisation that an equal pressure on all sides gives, is 5.6 pC/N in size. For a field along the polar axis, in whichever sense gives the larger result, the least of the three principal strain coefficients is 0.7 pC/N. That is no further from zero than its error of 0.8 pC/N, so its sign isn't settled.", "For comparison, the crystal was relaxed again and calculated wholly in PBEsol, with a U of 3.9 eV on Mn. Its volume there is 1.0% smaller. Its gap on the k-mesh is then 2.65 eV. That gives a largest longitudinal e of 1.36 C/m² and d of 6.7 pC/N. That relaxation, and any run in PBEsol with phonons or Berry phases, count in this record's times, but not in its values."]}, "run_times": {"this_property": ["r²SCAN+U finite-difference Γ-point phonons with their ground state (20 atoms, 64 k-points, spin-polarised): 11 min on 16 vCPUs (Intel Xeon).", "r²SCAN+U single point with Berry-phase polarisation, 26 runs (20 atoms, spin-polarised): from 17 s to 3.0 min (both of those: 6×6×6 k-mesh) on 16 vCPUs, summing to 27 min.", "HSE06 single point (20 atoms, 25 k-points, spin-polarised): 86 s on 16 vCPUs (Intel Xeon).", "HSE06 DFPT permittivity and Born charges with their ground state (20 atoms, 25 k-points, further k-points of its own for the field's response, spin-polarised): 3.1 min on 32 vCPUs (Intel Xeon).", "PBEsol+U single point (20 atoms, 49 k-points, spin-polarised): 18 s on 4 vCPUs (Intel Xeon).", "PBEsol+U single point (20 atoms, 196 k-points, spin-polarised): 14 s on 16 vCPUs (Intel Xeon).", "PBEsol+U relaxation (20 atoms, 49 k-points, spin-polarised, 6 steps): 11 s on 16 vCPUs (Intel Xeon).", "PBEsol+U single point with band energies, 2 runs (20 atoms, 196 k-points, spin-polarised): 14 s (bands at 48 k-points) and 18 s (bands at 22 k-points) on 16 vCPUs.", "PBEsol+U DFPT Γ-point phonons, permittivity and Born charges with their ground state (20 atoms, 75 k-points, further k-points of its own for the field's response, spin-polarised): 1.8 min on 16 vCPUs (Intel Xeon).", "PBEsol+U single point with Berry-phase polarisation (20 atoms, 5×5×5 k-mesh, spin-polarised): 26 s on 4 vCPUs (Intel Xeon).", "PBEsol+U single point with Berry-phase polarisation, 4 runs (20 atoms, 5×5×5 k-mesh, spin-polarised): 15 to 24 s each on 16 vCPUs (Intel Xeon), summing to 79 s.", "Together these used 13 vCPU-hours."]}}